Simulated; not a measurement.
{"formula": "Mg30CdZnO32", "space_group": "P4/mmm", "property": "orbital make-up of the electronic states", "method": {"name": "r²SCAN, with Löwdin's projections of the states", "program": "our DFT code", "known_error": "In our tests on 61 crystals, our DFT code and VASP agreed within 0.05 eV on a centre and 1 point on a share nine times in ten, but another choice of orbitals often changes a share by 10 to 60% of itself, and typically moves a centre by 0.1 eV, or by 0.3 for an early metal's d and 0.7 for a metal's p."}, "notes": ["Our DFT code projects the states on free atoms' orbitals, made orthogonal by Löwdin's method, and our own script averages over energy, so counts and shares are approximate.", "A shell's centre is the mean energy of the middle 80% of its filled states, over all its element's atoms, and its marks are the means around their 10% and 90% points. Its count includes its share of the bonds, so a formally empty shell has one too.", "What a shell has below the lowest energy that is counted, as in the 2s bands of N, O and F, is left out, so its count can be short.", "In our tests against measurement (in arXiv:1505.05245 and arXiv:2007.11150), r²SCAN put the d states of Zn and Cd 1.6 to 3.2 eV too high.", "Energies are from the valence-band top, and states are counted down to −12 eV, or −17 for Cd 4d and Zn 3d. A shell may have gaps between its marks, so its centre is a mean and needn't be a level. Weight in a distant band can pull a mark far out, and the centre too.", "The shares of the highest filled and the lowest empty state are means over any states that are degenerate with them. Those within 0.3 eV can differ, since a flatter band nearby can outweigh that state.", "The remaining notes are on the crystal's structure and ground state.", "The gap in r²SCAN is typically 20 to 30% too narrow, by our tests."], "caution": "Some of these results are doubtful; see the notes after them.", "structure": {"cell": {"a": 8.461, "c": 8.45}, "sites": [["Mg", "1a", 0, 0, 0], ["Mg", "1b", 0, 0, 0.5], ["Mg", "2e", 0, 0.5, 0.5], ["Mg", "2f", 0, 0.5, 0], ["Mg", "4j", 0.2477, 0.2477, 0], ["Mg", "4k", 0.2499, 0.2499, 0.5], ["Mg", "8s", 0.2498, 0, 0.2503], ["Mg", "8t", 0.2473, 0.5, 0.2526], ["Cd", "1c", 0.5, 0.5, 0], ["Zn", "1d", 0.5, 0.5, 0.5], ["O", "2g", 0, 0, 0.2503], ["O", "2h", 0.5, 0.5, 0.2629], ["O", "4i", 0, 0.5, 0.2514], ["O", "4l", 0.2481, 0, 0], ["O", "4m", 0.2491, 0, 0.5], ["O", "4n", 0.2368, 0.5, 0], ["O", "4o", 0.2441, 0.5, 0.5], ["O", "8r", 0.2505, 0.2505, 0.2498]], "relaxed_in": "r²SCAN", "starting_structure": "a calculated one from the Materials Project"}, "values": {"filled_shells": {"Cd 4d": {"electrons_per_atom": 9.9, "centre_eV": -6.88, "lower_mark_eV": -7.2, "upper_mark_eV": -3.8}, "Zn 3d": {"electrons_per_atom": 9.9, "centre_eV": -4.58, "lower_mark_eV": -5.3, "upper_mark_eV": -2.2}, "O 2p": {"electrons_per_atom": 5.5, "centre_eV": -2.58, "lower_mark_eV": -4.6, "upper_mark_eV": -1.2}}, "shares_within_0.3_eV_of_the_valence_band_top_percent": {"O 2p": 77, "Zn 3d": 13, "Cd 4d": 7, "the rest": 3}, "shares_within_0.3_eV_of_the_conduction_band_bottom_percent": {"O 2p": 8, "the rest": 92}, "shares_of_the_highest_filled_state_percent": {"O 2p": 77, "Zn 3d": 13, "Cd 4d": 7, "the rest": 3}, "shares_of_the_lowest_empty_state_percent": {"O 2p": 4, "the rest": 96}}, "ground_state": {"method": "r²SCAN", "program": "our DFT code", "energy_above_hull_meV_per_atom": 17, "magnetic_order": "none"}, "notes_on_the_results": {"notes": ["The rest of the states lies in shells that aren't named, such as most elements' outer s, or in no orbital, as between the atoms. At the conduction-band bottom it is so large that the named shells are a poor description. Most metals' empty p shells aren't projected on, so their neighbours' counts and shares take in part of that weight."]}, "run_times": {"this_property": ["Our DFT code, r²SCAN single point with density of states (64 atoms, 3×3×3 k-mesh, 7×7×7 k-mesh for the density of states): 89 s on 16 vCPUs (AMD EPYC)."]}}